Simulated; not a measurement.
{"formula": "CsAuBr3", "space_group": "I4/mmm", "property": "relaxed structure and ground state", "method": {"name": "PBEsol", "program": "dft", "in_general": "The crystal is relaxed with density functional theory in a plane-wave PAW code, using PBEsol, a GGA functional, with spin. DFT starts from a learned potential's guess (PET-MAD or PET-OMat) where that lies near the starting structure, and from the starting structure too where the guess goes far. A few collinear magnetic orders are tried wherever a moment survives, and the relaxation keeps the starting symmetry unless such an order lowers it. All this is at 0 K, for perfectly ordered crystals, without zero-point energy, spin–orbit coupling, a Hubbard U or long-range dispersion forces."}, "values": {"volume_Å3_per_atom": 32.96, "density_g_per_cm3": 5.74, "formation_energy_eV_per_atom": -0.893, "band_gap_eV": 0.37, "least_direct_gap_eV": 0.41, "magnetic_order": "none"}, "structure": {"cell": {"a": 7.648, "c": 11.271}, "sites": [["Cs", "4d", 0, 0.5, 0.25], ["Au", "2a", 0, 0, 0], ["Au", "2b", 0, 0, 0.5], ["Br", "4e", 0, 0, 0.2162], ["Br", "8h", 0.2699, 0.2699, 0]], "relaxed_in": "PBEsol", "starting_structure": "a calculated one from the Materials Project", "before_relaxation": {"space_group": "I4/mmm", "cell": {"a": 7.81, "c": 11.461}, "sites": [["Cs", "4d", 0, 0.5, 0.25], ["Au", "2a", 0, 0, 0], ["Au", "2b", 0, 0, 0.5], ["Br", "4e", 0, 0, 0.2131], ["Br", "8h", 0.2746, 0.2746, 0]]}}, "notes_on_the_results": {"notes": ["Relaxed CsAuBr₃: space group I4/mmm, 10 atoms in the primitive cell, 32.96 Å³ per atom, 5.74 g/cm³", "Neighbours: Cs has 12 Br (4 at 3.84 and 8 at 3.91 Å) [CsBr₁₂ cuboctahedron]. Au1 has 6 Br (2 at 2.44 and 4 at 2.92 Å, the nearest two 180° apart). Au2 has 6 Br (4 at 2.49 and 2 at 3.20 Å) [AuBr₄ square]. Br1 has 2 Au at 2.44 and 3.20 Å (180° apart) and 4 Cs at 3.84 Å. Br2 has 2 Au at 2.49 and 2.92 Å (180° apart) and 4 Cs at 3.91 Å.", "Formation energy: −0.893 eV per atom, from bcc Cs (space group Im-3m), fcc Au (space group Fm-3m) and solid Br₂ (space group Cmce).", "Magnetism: no moments survive from a start with parallel spins.", "Band gap (PBEsol): 0.37 eV, indirect, from a point near k = (0.42, 0, 0.02) to a point near k = (0.49, 0, 0.08). At their nearest, the two edges' k-points lie 0.07 Å⁻¹ apart. The least direct gap is 0.41 eV, at a point near k = (0.46, 0, 0.04). Here k is in the reciprocal axes of the conventional cell."]}, "run_times": {"this_calculation": ["PBEsol single point, 3 runs (10 atoms): from 6 s (3×3×3 k-mesh, spin-polarised) to 7 s (5×5×5 k-mesh) on 4 vCPUs (AMD EPYC), summing to 20 s.", "PBEsol relaxation (10 atoms, 75 k-points, 6 steps): 11 s on 4 vCPUs (AMD EPYC).", "PBEsol single point with band energies, 4 runs (10 atoms, 75 k-points): from 6 s (bands at 11 k-points) to 16 s (bands at 60 k-points) on 4 vCPUs (AMD EPYC), summing to 40 s.", "Together these used 4.7 vCPU-minutes."]}}